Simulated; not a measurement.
{"formula": "K4Cu3(HAsO4)2(AsO4)2", "space_group": "P2_1/c", "property": "relaxed structure and formation energy", "method": {"name": "r²SCAN+U (U = 3 eV on Cu)", "program": "dft", "known_error": "On oxides, oxysalts and halides of mono- and divalent Cu in our tests, each left out of the fit of its elements' energies, it missed measured formation enthalpies by 0.02 eV per atom on average. Its competing phases and elements may have used any of our builds. Put on one zero, their energies agreed within 0.13 meV per atom in nine of ten, but about one magnetic run in fifty ended in another state."}, "notes": ["The hull is built from a list of measured and predicted phases of these elements, in the same method. Most of those were relaxed by a learned potential and then loosely by DFT, which in a few left the potential's cell as it was.", "The energies of the metals with a U, and of O₂, F₂ and Cl₂, each have a shift that is fitted to measured formation enthalpies.", "A label such as K1 counts that element's sites, in the structure's order.", "Our list of phases has no other structure of this formula, so none was compared.", "In our tests on ten oxides and oxychlorides of divalent Cu, the gap in r²SCAN with a U missed measured ones by 0.4 eV on average, and was from 1.0 too narrow to 0.4 too wide.", "r²SCAN+U can choose the wrong magnetic order, or give one to a crystal that really has none."], "caution": "Some of these results are doubtful; see the notes after them.", "values": {"formation_energy_eV_per_atom": -1.533, "energy_above_hull_meV_per_atom": 0, "band_gap_eV": 2.54, "gap_is_direct": false, "least_direct_gap_eV": 2.57, "density_g_per_cm3": 3.73, "volume_Å3_per_atom": 13.89, "magnetic_order": "antiferromagnetic", "kind_of_order_is_decided_in_this_method": true, "net_moment_μB_per_formula_unit": 0.0, "dimensions_of_bonding": 3, "is_polar": false, "nearest_neighbours_Å": {"H–O": 1.04, "As–O": 1.65, "Cu–O": 1.87, "K–O": 2.63}, "neighbours": {"K1": "8 O (7 at 2.63 to 3.01 and 1 at 3.56 Å) and 1 Cu at 3.51 Å [1 more O at 3.78 Å]", "K2": "10 O at 2.68 to 3.36 Å [1 more O at 3.87 Å]", "Cu1": "4 O (2 at 1.87 and 2 at 2.05 Å) [CuO₄ square]", "Cu2": "5 O (4 at 1.95 to 2.02 and 1 at 2.35 Å) [distorted CuO₅ square pyramid]", "H": "1 O at 1.04 Å, facing 1 O at 1.46 Å (O–H···O 174°)", "As1 and As2": "4 O at 1.65 to 1.74 Å [AsO₄ tetrahedron, angles 101 to 118°]", "O1": "1 As at 1.72 Å, 2 Cu at 2.02 and 2.05 Å and 1 K at 2.97 Å", "O2": "1 As at 1.65 Å, 1 Cu at 2.35 Å (As–O–Cu 135°) and 2 K at 2.78 and 3.36 Å", "O3 and O5": "1 As at 1.69 Å, 1 Cu at 1.96 to 1.98 Å (As–O–Cu 122 to 123°) and 2 K (1 at 2.67 to 2.73 and 1 at 3.10 to 3.30 Å)", "O4": "1 As at 1.70 Å, 1 Cu at 1.87 Å (As–O–Cu 124°) and 2 K at 2.63 and 2.88 Å", "O6": "1 H at 1.04 Å, 1 As at 1.74 Å and 3 K (1 at 2.68, 1 at 3.01 and 1 at 3.05 Å)", "O7": "1 As at 1.70 Å, 1 Cu at 1.95 Å (As–O–Cu 121°) and 3 K (1 at 2.84, 1 at 2.95 and 1 at 3.56 Å)", "O8": "1 H at 1.46 Å (bonded to another atom), 1 As at 1.69 Å and 3 K (1 at 2.68, 1 at 2.79 and 1 at 3.16 Å)"}, "shortest_distances_of_other_pairs_Å": {"K–As": 3.19, "Cu–Cu": 3.63, "K–K": 3.7}, "lowest_mixture_of_other_formulas": [{"formula": "KCuAsO4", "space_group": "P-1", "share_of_atoms": 0.724, "formation_energy_eV_per_atom": -1.518, "structure_is_from": "our own calculations"}, {"formula": "KH2AsO4", "space_group": "Fdd2", "share_of_atoms": 0.276, "formation_energy_eV_per_atom": -1.545, "structure_is_from": "the Materials Project"}], "energy_above_that_mixture_meV_per_atom": -7}, "structure": {"cell": {"a": 9.45, "b": 10.027, "c": 9.65, "beta": 118.21}, "sites": [["K", "4e", 0.2629, 0.006, 0.8228], ["K", "4e", 0.4068, 0.1229, 0.3386], ["Cu", "2a", 0, 0, 0], ["Cu", "4e", 0.1173, 0.6541, 0.879], ["H", "4e", 0.3792, 0.1985, 0.6202], ["As", "4e", 0.1017, 0.207, 0.4545], ["As", "4e", 0.3154, 0.668, 0.689], ["O", "4e", 0.007, 0.1494, 0.8582], ["O", "4e", 0.0557, 0.0743, 0.3397], ["O", "4e", 0.0854, 0.1955, 0.6207], ["O", "4e", 0.2163, 0.5395, 0.567], ["O", "4e", 0.2486, 0.6795, 0.1092], ["O", "4e", 0.3021, 0.2491, 0.518], ["O", "4e", 0.3163, 0.6541, 0.8652], ["O", "4e", 0.4929, 0.141, 0.7719]], "relaxed_in": "r²SCAN+U (U = 3 eV on Cu)", "before_relaxation": {"source": "a calculated one from the Materials Project", "space_group": "P2_1/c", "cell": {"a": 9.556, "b": 10.265, "c": 9.846, "beta": 118.33}, "sites": [["K", "4e", 0.2641, 0.006, 0.8247], ["K", "4e", 0.4072, 0.1235, 0.3374], ["Cu", "2a", 0, 0, 0], ["Cu", "4e", 0.1153, 0.6544, 0.8792], ["H", "4e", 0.3846, 0.1932, 0.6248], ["As", "4e", 0.1031, 0.2044, 0.4535], ["As", "4e", 0.3109, 0.6693, 0.6886], ["O", "4e", 0.0074, 0.1496, 0.859], ["O", "4e", 0.0564, 0.0756, 0.3345], ["O", "4e", 0.0865, 0.1898, 0.62], ["O", "4e", 0.2143, 0.5405, 0.5652], ["O", "4e", 0.25, 0.6769, 0.1107], ["O", "4e", 0.3067, 0.2441, 0.5214], ["O", "4e", 0.3131, 0.6545, 0.8657], ["O", "4e", 0.4949, 0.1389, 0.7693]]}}, "notes_on_the_results": {"notes": ["DFT reaches this structure both by itself and after a learned potential has taken the relaxation's first steps. No distortion of lower symmetry was looked for, except any that an order of spins or orbitals brings, so the crystal may be unstable against one.", "Through its 4 O, Cu1 shares corners with 2 Cu (Cu–O–Cu 126°) and 4 As. Through its 5 O, Cu2 shares corners with 1 Cu (Cu–O–Cu 126°) and 5 As. Through its 4 O, As1 shares corners with 4 Cu. Through its 4 O, As2 shares corners with 3 Cu. That count leaves out K.", "The formation energy is relative to bcc K, Cu's fitted energy, H₂ molecules, black As (not its usual form) and O₂'s fitted energy.", "The relaxed crystal is itself among the listed phases, one from the Materials Project, and the Materials Project or the COD lists a sample in its space group.", "Occupations of the d shells' natural orbitals, out of 1 for each spin, with U = 3 eV on Cu: Cu1, majority 1.00 × 2, 0.99 × 2, 0.98 and minority 1.00 × 2, 0.99, 0.98, 0.33; Cu2, majority 1.00 × 3, 0.99 × 2 and minority 1.00 × 3, 0.98, 0.30.", "The electrons with a U may settle in several states, and this is the lowest that a search found in this cell.", "The band gap is indirect, from the zone-boundary point k = (0.5, 0, −0.5) to the zone-boundary point k = (0.5, 0, 0). The least direct gap lies at a point near k = (0.46, 0.17, −0.29). Here k is in the reciprocal axes of the conventional cell."]}, "run_times": {"relaxation_and_ground_state": ["The learned potential PET-MAD, first guess at the structure, which DFT may not use (58 atoms): 18 s on 4 vCPUs (AMD EPYC).", "r²SCAN+U single point, 32 runs: from 12 s (58 atoms, 16 k-points, light settings) to 1.7 min (116 atoms, 12 k-points, spin-polarised, light settings) on 16 vCPUs, summing to 20 min.", "r²SCAN+U search for the lowest filling of the orbitals, 2 runs (58 atoms, 4 k-points, spin-polarised, light settings): 2.6 to 3.2 min each on 4 vCPUs (AMD EPYC).", "r²SCAN+U search for the lowest filling of the orbitals (58 atoms, 4 k-points, spin-polarised, light settings): 27 s on 16 vCPUs (AMD EPYC).", "r²SCAN+U relaxation, 4 runs (58 atoms, spin-polarised): from 28 s (8 k-points, 7 steps) to 63 s (16 k-points, 8 steps) on 16 vCPUs (AMD EPYC), summing to 3.2 min.", "r²SCAN+U single point with band energies, 2 runs (58 atoms, 60 k-points, spin-polarised): 2.2 min (bands at 52 k-points) and 2.5 min (bands at 84 k-points) on 16 vCPUs (AMD EPYC).", "Together these used 8.0 vCPU-hours."]}}